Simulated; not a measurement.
{"formula": "Th2Fe7", "space_group": "R-3m", "property": "magnetic ground state among collinear orders", "method": {"name": "r²SCAN", "program": "dft", "known_error": "On metals of V to Ni other than oxides and halides in our tests, it told rightly whether a magnet has a net moment or is an antiferromagnet in 82 of 96, made strong magnets' net moments 14% too large on average, and gave moments to 13 of 22 that have no magnetic order. Its competing phases and elements may have used any of our builds. Put on one zero, their energies agreed within 0.13 meV per atom in nine of ten, but about one magnetic run in fifty ended in another state."}, "notes": ["The moments are spins alone, and a site's is that within a sphere whose radius is about 0.4 of its atom's shortest bond.", "A label such as Th1 counts that element's sites, in the structure's order.", "The values with spin–orbit coupling rest on a further run, with no atom moved and the spins started along c. All the others leave it out.", "Moments that are too large can reverse the polarisation's sign, as they do in iron.", "r²SCAN puts the magnetic metals Cr, Fe and Co too low in energy beside many of their compounds, so one that has been made can seem unstable, most of all where that element is among its competing phases.", "In our tests r²SCAN made most magnetic metals' net moments too large, a few by over half. A weak moment can be several times too large, and even a large one may not be real."], "caution": "Some of these results are doubtful; see the notes after them.", "structure": {"cell": {"a": 5.172, "c": 37.274}, "sites": [["Th", "6c", 0, 0, 0.3514], ["Th", "6c", 0, 0, 0.4494], ["Fe", "3a", 0, 0, 0], ["Fe", "6c", 0, 0, 0.1122], ["Fe", "6c", 0, 0, 0.2218], ["Fe", "9d", 0.5, 0, 0.5], ["Fe", "18h", 0.1684, 0.8316, 0.7243]], "relaxed_in": "r²SCAN", "starting_structure": "a calculated one from the Materials Project"}, "values": {"magnetic_order": "ferromagnetic", "kind_of_order_is_decided_in_this_method": true, "net_moment_μB_per_formula_unit": 15.58, "magnetisation_T": 1.26, "site_moments_μB": {"Th1": -0.45, "Th2": -0.43, "Fe1": 2.54, "Fe2": 2.72, "Fe3": 2.69, "Fe4": 2.68, "Fe5": 2.6}, "spin_polarisation_at_fermi_level_percent": -43, "with_spin_orbit": {"sizes_of_spin_moments_μB": {"Th": 0.42, "Fe": {"from": 2.52, "to": 2.72}}, "net_spin_moment_μB_per_formula_unit": 15.56}, "without_it_on_the_same_k_points": {"sizes_of_spin_moments_μB": {"Th": 0.44, "Fe": {"from": 2.53, "to": 2.72}}, "net_spin_moment_μB_per_formula_unit": 15.48}, "list_of_orders": [{"order": "parallel spins", "energy_meV_per_magnetic_atom": 0}, {"order": "spins opposed in all of the Fe3–Fe5 pairs at 2.51 Å, all of the Fe2–Fe5 pairs at 2.51 Å, none of the Fe2–Fe4 pairs at 2.52 Å and none of the Fe1–Fe5 pairs at 2.61 Å", "energy_meV_per_magnetic_atom": 86}, {"order": "spins opposed in none of the Fe3–Fe5 pairs at 2.51 Å, none of the Fe2–Fe5 pairs at 2.51 Å, all of the Fe2–Fe4 pairs at 2.52 Å and none of the Fe1–Fe5 pairs at 2.61 Å", "energy_meV_per_magnetic_atom": 122}]}, "measured": ["Measured on Th2Fe7 (Ce2Ni7 type, P63/mmc): saturation moment per atom 1.07 μB (0 K)."], "ground_state": {"method": "r²SCAN", "program": "dft", "energy_above_hull_meV_per_atom": 35}, "notes_on_the_results": {"notes": ["By their coarse meshes of k-points, the list's energies can be several meV off.", "The polarisation is averaged over about 0.1 eV, and is negative since it favours the minority spin.", "The opposed moments on Th are too small to count in the order's name, and over 0.5 μB they would make it ferrimagnetic.", "This is the lowest state found from 18 collinear starts. The list's distances and energies, per Fe, are from rougher runs with fewer k-points, on the structure relaxed from parallel spins. With the two compared states relaxed and with the full k-points, the best other state lies 71 meV per Fe higher. The list leaves out further states, from +131 up."]}}